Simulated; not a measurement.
{"formula": "LiYF4", "space_group": "I4_1/a", "property": "the optical frequencies, with the atoms that move in each", "method": {"name": "lattice dynamics at Γ, starting from the crystal as relaxed in HSE06+D3", "program": "our DFT code", "run_in": "HSE06+D3", "as_run": ["Our DFT code calculated the vibrations at Γ by perturbation theory in HSE06+D3, for the relaxed crystal. The force constants come from a coarser k-mesh than usual, and are corrected by the change that r²SCAN shows between the two."], "in_general": "The harmonic frequencies at the zone centre of the primitive cell are calculated in the ground state's own method and magnetic order, for a metal or an insulator. They leave out the longitudinal shift, anharmonicity and the rest of the zone, so they can't show that a crystal is stable. Against 15 or more crystals' measurements, r²SCAN's and HSE06's highest frequency was typically 2 or 3% off, more if soft. Our DFT code gives the force constants, or VASP the forces on displaced atoms, from which our own scripts take them. The scripts impose the crystal's symmetry and the acoustic sum rule, and find the modes."}, "notes": ["Our DFT code calculated the vibrations at Γ by perturbation theory in HSE06+D3, for the relaxed crystal. The force constants come from a coarser k-mesh than usual, and are corrected by the change that r²SCAN shows between the two."], "values": {"lowest_optical_vibration_at_Γ_in_cm⁻¹": 144, "highest_vibration_at_Γ_without_the_longitudinal_shift_in_cm⁻¹": 481}, "structure": {"origin_choice": 2, "cell": {"a": 5.124, "c": 10.678}, "sites": [["Li", "4a", 0, 0.25, 0.125], ["Y", "4b", 0, 0.25, 0.625], ["F", "16f", 0.1637, 0.0297, 0.7938]], "relaxed_in": "HSE06+D3", "starting_structure": "a measured one from the Crystallography Open Database"}, "notes_on_the_results": {"notes": ["Optical vibrations at Γ in cm⁻¹, each with the element that has the largest share of its kinetic energy: 144 (×2, 88% F), 154 (100% F), 155 (×2, 62% F), 180 (58% F), 202 (×2, 53% Y), 207 (83% F), 241 (100% F), 247 (50% Y), 255 (42% F), 264 (100% F), 297 (×2, 79% F), 327 (×2, 96% F), 331 (×2, 78% F), 333 (73% F), 369 (100% F), 370 (53% Li), 377 (86% F), 378 (×2, 68% F), 383 (87% F), 440 (100% F), 444 (61% Li), 458 (100% F), 458 (×2, 88% Li), 481 (×2, 68% Li). In a polar crystal these are the transverse frequencies.", "Each element's frequency in cm⁻¹, if one of its atoms moved in every primitive cell, all in step, with the other atoms held, as a root mean square over sites and directions: Li 414, Y 217 and F 307. The root mean square of all the frequencies at Γ, with the three acoustic ones as zero, is 315 cm⁻¹."]}, "run_times": {"this_calculation": ["Our DFT code, HSE06+D3 DFPT Γ-point phonons with their ground state (12 atoms, 32 k-points): 8.5 min on 16 vCPUs (Intel Xeon).", "Our DFT code, r²SCAN DFPT Γ-point phonons with their ground state, 2 runs (12 atoms): 31 s (32 k-points) and 69 s (75 k-points) on 16 vCPUs (AMD EPYC).", "Together these used 2.7 vCPU-hours."]}}